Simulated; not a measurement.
{"material": "amorphous Sb₄₇Ga₁₃Te₄₀", "family": "selector and phase-change alloys", "design": {"base": "Sb", "second": "Te", "second_percent": 40, "third": "Ga", "third_percent": 13, "fourth": null, "fourth_percent": 0}, "nominal_atomic_percent": {"Ga": 13.0, "Sb": 47.0, "Te": 40.0}, "method": "One cell of this glass, which learned potentials quenched from the melt and DFT then relaxed. One cell's values scatter about the glass's. The melts were cooled under a load, which was chosen to bring six trial glasses near their measured densities. So fast a quench leaves more disorder than a real glass has, and the composition may really crystallise or unmix. The cells were relaxed in r²SCAN+rVV10 at one k-point, without spin, first by VASP and then more tightly by our DFT code, which moved this cell's atoms by up to 0.92 Å. The density, the neighbours, the spectrum and HSE06's levels are our DFT code's, of the cells as it left them. The moduli, the formation energy and any dielectric constant are VASP's, of the cells as VASP had left them. A cell counts as relaxed if no force is over 0.15 eV/Å. A learned potential proposes how the ions follow a strain or a field, and directions in which it slides are pinned. That can leave one cell's modulus a fifth too high. The moduli are Voigt's averages, an upper bound. Neighbours are counted within 0.4 Å of the sum of their covalent radii but not across four-membered rings, and their means are over the atoms. The mean bond length averages each kind of bond's median. The formation energy is from the elements' crystals and molecules, whose runs had their own cutoff and k-meshes, with no correction. The electrons' responses are plain r²SCAN's. The spectrum is our DFT code's, of independent electrons on a 2×2×2 mesh, with the empty bands raised by HSE06's shift. Tauc's line is fitted where α is 100,000 to 400,000 per cm. The index is at 1550 nm, from that spectrum alone. The index leaves out the defects' absorption, below the Tauc gap or under 0.25 eV in r²SCAN. A nearly gapless cell's index can be a fifth from the others'. In plain r²SCAN this cell's gap is 0.43 eV at Γ, but 0.30 eV on the spectrum's mesh, so a gap at Γ overstates its band gap.", "check_against_measurements": {"summary": "Against measurements on chalcogenide films and glasses, this method's mean error, and its root-mean-square error in a change, were: density 3% low and 4% (32 cases, and 1 with no value); Young's modulus 14% low and 20% (32 cases); index 7% high and 11% (18 cases); dielectric constant κ 4% high and 24% (8 cases, and 2 with no value); Tauc gap 22% low and 29% (27 cases). Over amorphous materials of all sorts, they were 1% high and 2% for 50 bond lengths, and 1% high and 13% for 53 coordination numbers. Between like materials the Tauc gap did no better than predicting no change. There were too few cases to judge dielectric constant κ. No formation energy or thermal conductivity was compared. The check didn't have our DFT code's relaxation, spectra and levels, so the errors with those are untested.", "properties": {"density": {"bar": "met", "least_change_taken_as_resolved": "10%"}, "Young's modulus": {"bar": "missed, with an error in a change of 20%, against a bar of 13% and 44% for predicting no change", "least_change_taken_as_resolved": "22%"}, "refractive index": {"bar": "missed, with an error in a change of 11%, against a bar of 3.5% and 22% for predicting no change", "least_change_taken_as_resolved": "13%"}, "mean bond length": {"bar": "missed, with an error in a change of 2.7% among films, against a bar of 2% and 22% for predicting no change", "least_change_taken_as_resolved": "4%"}, "mean coordination number": {"bar": "missed, with an error in a change of 13% (15% among films), against a bar of 10% and 69% for predicting no change", "least_change_taken_as_resolved": "17%"}}, "failed": {"Tauc gap, between like materials": "an error in a change of 29%, against a bar of 9% and 24% for predicting no change"}}, "atoms_in_the_cell": {"Ga": 13, "Sb": 47, "Te": 40}, "density_g_per_cm3": 5.833, "youngs_modulus_gpa": null, "mean_coordination": 2.9, "mean_bond_length_angstrom": 2.802, "formation_energy_ev_per_atom": -0.041, "refractive_index": 5.0, "tauc_gap_ev": 0.425, "bulk_modulus_gpa": null, "shear_modulus_gpa": null, "hse06_gap_between_levels_at_gamma_ev": 0.578, "failures": ["It gave no response to a field. As VASP had left it, its gap in r²SCAN is under 0.25 eV on the spectrum's finer mesh, which is too narrow for a finite field, and its response is left out."], "structure_from_the_learned_potential": {"cubic_cell_side_angstrom": 14.796, "positions_angstrom": {"Ga": [[12.645, 9.272, 5.489], [13.592, 9.885, 12.613], [11.076, 9.585, 2.094], [6.597, 12.202, 13.595], [8.161, 8.741, 14.219], [6.41, 6.094, 12.383], [0.984, 2.469, 11.411], [13.248, 8.109, 9.166], [5.713, 5.575, 8.771], [12.663, 12.883, 3.1], [7.845, 11.85, 10.197], [5.04, 9.039, 1.093], [9.137, 2.727, 12.94]], "Sb": [[12.702, 12.11, 13.865], [2.139, 7.655, 13.669], [12.305, 12.244, 9.532], [8.814, 9.588, 7.921], [2.419, 8.975, 11.079], [6.797, 10.767, 6.259], [0.748, 12.488, 7.829], [3.516, 13.266, 1.372], [5.129, 12.051, 3.436], [8.093, 5.535, 5.384], [0.14, 1.062, 1.345], [4.422, 10.801, 7.919], [2.35, 2.443, 3.949], [1.579, 14.224, 3.26], [7.395, 2.616, 9.438], [0.394, 13.493, 14.362], [5.1, 0.905, 1.283], [6.026, 14.745, 3.876], [8.956, 6.506, 2.761], [9.7, 12.273, 8.269], [6.221, 0.044, 13.489], [0.019, 3.879, 2.967], [14.465, 14.473, 6.078], [10.447, 14.362, 6.005], [6.315, 14.02, 10.056], [6.344, 3.328, 4.636], [3.755, 12.808, 10.518], [3.121, 8.232, 7.231], [3.861, 4.938, 3.951], [9.745, 2.056, 2.325], [1.219, 2.185, 6.581], [13.601, 3.343, 5.5], [10.577, 7.754, 6.161], [11.231, 13.658, 11.929], [14.292, 6.059, 6.311], [6.637, 13.766, 7.19], [1.28, 6.435, 4.052], [6.494, 9.497, 10.103], [12.099, 4.19, 11.576], [11.574, 5.983, 3.957], [1.371, 5.328, 8.401], [2.98, 12.19, 5.788], [2.581, 2.324, 0.159], [12.997, 2.402, 13.809], [2.602, 9.061, 4.511], [3.421, 14.683, 12.787], [2.193, 14.699, 9.023]], "Te": [[0.58, 4.04, 13.479], [7.246, 3.434, 1.833], [14.137, 7.804, 14.021], [11.732, 9.545, 10.745], [10.348, 2.174, 10.614], [10.699, 8.337, 14.692], [5.723, 7.282, 6.821], [14.455, 0.185, 11.803], [4.267, 6.133, 10.889], [8.315, 7.825, 11.657], [0.138, 11.897, 2.318], [9.089, 9.202, 3.771], [11.938, 4.371, 0.939], [12.436, 0.348, 7.994], [2.67, 9.851, 0.494], [3.479, 4.862, 1.167], [8.687, 14.242, 3.255], [7.089, 10.792, 1.007], [11.751, 6.168, 8.344], [6.647, 3.416, 12.518], [13.351, 8.623, 3.047], [0.739, 11.229, 11.482], [0.355, 6.898, 10.556], [4.992, 3.242, 7.779], [6.342, 6.892, 0.16], [10.882, 12.16, 1.277], [14.606, 9.292, 7.251], [3.922, 0.022, 6.695], [10.302, 3.733, 5.341], [12.144, 11.861, 5.423], [5.094, 8.164, 3.574], [8.29, 5.231, 9.076], [14.314, 3.314, 9.409], [3.539, 2.161, 11.093], [12.33, 0.628, 3.569], [8.28, 1.475, 6.795], [9.889, 0.802, 14.507], [9.106, 11.695, 12.523], [10.059, 5.047, 13.734], [5.061, 10.31, 12.432]]}}, "structure_relaxed_by_dft": {"cubic_cell_side_angstrom": 14.948, "positions_angstrom": {"Ga": [[12.62, 9.441, 5.593], [13.735, 10.08, 12.751], [11.158, 9.685, 2.196], [6.661, 12.275, 13.716], [8.158, 8.746, 14.51], [6.405, 6.176, 12.57], [1.05, 2.441, 11.528], [13.221, 8.234, 9.257], [5.589, 5.595, 8.926], [12.875, 13.036, 3.019], [7.975, 11.888, 10.23], [5.035, 9.188, 1.093], [9.353, 2.887, 13.12]], "Sb": [[12.89, 12.367, 13.962], [2.087, 7.768, 13.793], [12.321, 12.207, 9.728], [8.821, 9.563, 7.981], [2.345, 8.953, 11.106], [6.635, 10.792, 6.374], [0.887, 12.964, 8.088], [3.662, 13.368, 1.476], [5.295, 12.279, 3.635], [8.207, 5.471, 5.825], [0.269, 1.075, 1.191], [4.242, 10.741, 7.995], [2.511, 2.501, 3.951], [1.618, 14.398, 3.181], [7.569, 2.697, 9.798], [0.544, 13.703, 14.382], [5.153, 0.852, 1.245], [6.37, 0.015, 3.821], [8.283, 6.18, 2.977], [9.822, 12.218, 8.277], [6.286, 14.912, 13.65], [0.386, 4.234, 3.034], [14.724, 14.782, 6.212], [10.793, 14.569, 5.751], [6.546, 14.128, 9.898], [6.606, 2.992, 5.796], [3.953, 13.032, 10.391], [2.846, 8.27, 7.175], [4.375, 4.857, 3.714], [9.974, 2.14, 2.309], [1.288, 2.338, 6.59], [13.847, 3.446, 5.453], [10.311, 8.147, 5.814], [11.196, 13.728, 12.033], [14.159, 6.091, 6.5], [6.868, 13.671, 7.014], [1.95, 5.95, 4.77], [6.53, 9.571, 10.284], [12.388, 4.245, 11.554], [11.081, 6.078, 3.587], [1.172, 5.417, 8.499], [2.814, 12.104, 5.893], [2.684, 2.253, 14.928], [13.14, 2.439, 13.846], [2.361, 8.789, 4.294], [3.532, 14.705, 12.773], [2.605, 0.09, 8.884]], "Te": [[0.574, 4.071, 13.55], [7.496, 3.542, 2.134], [14.262, 8.026, 14.221], [11.757, 9.639, 10.969], [10.476, 2.284, 10.737], [10.69, 8.36, 0.061], [5.332, 6.992, 6.771], [14.669, 0.175, 11.913], [4.231, 6.084, 11.101], [8.308, 7.942, 11.916], [0.208, 12.072, 2.273], [9.092, 9.739, 3.794], [12.167, 4.447, 0.889], [12.528, 0.441, 7.934], [2.63, 9.916, 0.516], [3.294, 4.82, 1.099], [8.943, 14.427, 3.009], [7.16, 10.87, 0.959], [11.881, 6.232, 8.237], [6.822, 3.544, 12.866], [13.467, 8.949, 3.181], [0.713, 11.227, 11.423], [0.203, 6.98, 10.671], [5.002, 3.057, 8.199], [6.178, 6.966, 0.154], [11.122, 12.241, 1.214], [14.413, 9.711, 7.486], [4.121, 14.544, 6.442], [10.518, 3.917, 5.364], [12.356, 12.154, 5.408], [5.084, 8.563, 3.645], [8.182, 5.411, 9.299], [14.489, 3.218, 9.509], [3.652, 2.278, 11.505], [12.561, 0.638, 3.55], [8.727, 1.767, 7.255], [10.127, 0.925, 14.626], [9.146, 11.781, 12.614], [10.372, 5.18, 13.841], [5.053, 10.471, 12.533]]}}, "structure_as_vasp_had_left_it": {"cubic_cell_side_angstrom": 14.937, "positions_angstrom": {"Ga": [[12.694, 9.528, 5.602], [13.727, 10.118, 12.797], [11.141, 9.671, 2.094], [6.66, 12.264, 13.748], [8.176, 8.781, 14.415], [6.429, 6.165, 12.561], [1.041, 2.455, 11.503], [13.273, 8.339, 9.249], [5.554, 5.578, 8.88], [12.771, 12.981, 3.171], [7.962, 11.879, 10.289], [5.052, 9.152, 1.064], [9.32, 2.815, 13.084]], "Sb": [[12.939, 12.412, 14.019], [2.106, 7.751, 13.794], [12.324, 12.252, 9.762], [8.864, 9.576, 7.981], [2.397, 8.966, 11.115], [6.682, 10.787, 6.359], [0.935, 12.944, 8.08], [3.609, 13.282, 1.467], [5.281, 12.212, 3.601], [8.26, 5.586, 5.651], [0.293, 1.051, 1.162], [4.271, 10.75, 7.973], [2.519, 2.488, 3.949], [1.569, 14.326, 3.176], [7.492, 2.686, 9.675], [0.703, 13.813, 14.163], [5.13, 0.815, 1.31], [6.3, 14.929, 3.855], [8.857, 6.375, 2.825], [9.794, 12.255, 8.359], [6.301, 14.914, 13.701], [0.37, 4.174, 2.973], [14.727, 14.715, 6.155], [10.78, 14.647, 5.888], [6.545, 14.127, 9.949], [6.55, 3.116, 5.52], [3.946, 12.998, 10.406], [2.822, 8.287, 7.154], [4.321, 4.922, 3.793], [9.799, 2.075, 2.339], [1.247, 2.303, 6.562], [13.832, 3.478, 5.432], [10.522, 8.007, 5.993], [11.184, 13.732, 12.093], [14.207, 6.141, 6.457], [6.885, 13.673, 7.053], [1.831, 6.03, 4.682], [6.536, 9.561, 10.243], [12.312, 4.295, 11.576], [11.551, 6.052, 3.796], [1.208, 5.477, 8.484], [2.853, 12.121, 5.852], [2.721, 2.267, 0.019], [13.114, 2.484, 13.834], [2.373, 8.864, 4.263], [3.545, 14.711, 12.784], [2.623, 0.117, 8.913]], "Te": [[0.573, 4.037, 13.569], [7.286, 3.387, 2.284], [14.261, 7.997, 14.187], [11.769, 9.667, 10.983], [10.476, 2.291, 10.702], [10.729, 8.364, 14.876], [5.282, 6.988, 6.73], [14.714, 0.127, 11.76], [4.242, 6.097, 11.094], [8.326, 7.903, 11.832], [0.122, 11.945, 2.615], [9.062, 9.237, 3.69], [12.153, 4.383, 0.884], [12.605, 0.403, 7.982], [2.638, 9.924, 0.523], [3.328, 4.841, 1.126], [8.902, 14.371, 3.144], [7.165, 10.854, 0.996], [11.888, 6.332, 8.256], [6.802, 3.528, 12.814], [13.43, 8.938, 3.151], [0.725, 11.228, 11.429], [0.223, 7.021, 10.66], [4.955, 3.076, 8.133], [6.277, 6.943, 0.184], [11.092, 12.246, 1.221], [14.459, 9.841, 7.475], [4.13, 14.584, 6.495], [10.511, 3.919, 5.375], [11.486, 11.913, 5.182], [5.096, 8.526, 3.626], [8.165, 5.397, 9.158], [14.441, 3.3, 9.522], [3.645, 2.288, 11.492], [12.495, 0.625, 3.605], [8.584, 1.788, 7.083], [9.911, 0.836, 14.652], [9.144, 11.763, 12.658], [10.246, 5.112, 13.906], [5.074, 10.433, 12.544]]}}, "electronic_dielectric_constant": null, "notes_on_the_results": {"why_null": "Values of youngs_modulus_gpa, bulk_modulus_gpa and shear_modulus_gpa that aren't known to be sound are left out."}, "run_times": ["melt and quench on a learned NEP in LAMMPS, and an anneal on PET-MAD-S 1.6, 6 runs (100 atoms): 928 to 1,341 s each on 4 vCPUs (AMD EPYC).", "r²SCAN+rVV10 relaxation in our DFT code, 5 runs (100 atoms): 61 to 254 s each on 8 vCPUs (AMD EPYC, Intel Xeon).", "r²SCAN optical spectrum and HSE06 levels in our DFT code, 5 runs (100 atoms): 124 to 169 s each on 16 vCPUs (AMD EPYC)."]}